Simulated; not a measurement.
{"formula": "CaCuAs2O7", "space_group": "P2_1/c", "property": "effective masses", "method": {"name": "r²SCAN without spin–orbit coupling or phonons, as the bare bands' conductivity masses, averaged over each edge's carriers at 300 K", "program": "The DFT code and BoltzTraP2 26.3.1", "known_error": "We have no test on magnets or on bands as narrow as its electrons' and holes', whose masses depend strongly on the functional, and whose real carriers often hop as small polarons."}, "notes": ["A carrier's mass is the harmonic mean over directions.", "The distance to the next band is the least at one k-point, among the states within 0.1 eV of the edge.", "The moments are held in their order, which a real crystal may have lost at 300 K. Another order, even of nearly the same energy, can halve or double a heavy mass.", "Values are capped at 50 mₑ. A heavier mass is only rough, and the interpolation's noise can make it far too light.", "Coordinates of k are in the reciprocal axes of the conventional cell.", "The remaining notes are on the crystal's structure and ground state.", "r²SCAN can choose the wrong magnetic order, or give one to a crystal that really has none."], "caution": "Some of these results are doubtful; see the notes after them.", "structure": {"cell": {"a": 7.224, "b": 8.934, "c": 9.268, "beta": 109.42}, "sites": [["Ca", "4e", 0.2487, 0.0659, 0.4428], ["Cu", "4e", 0.2158, 0.0516, 0.8186], ["As", "4e", 0.0221, 0.6992, 0.4554], ["As", "4e", 0.4193, 0.7389, 0.7353], ["O", "4e", 0.0048, 0.5886, 0.3052], ["O", "4e", 0.0103, 0.6196, 0.915], ["O", "4e", 0.1532, 0.1781, 0.9645], ["O", "4e", 0.249, 0.6406, 0.5827], ["O", "4e", 0.3487, 0.5809, 0.2166], ["O", "4e", 0.3672, 0.2294, 0.7995], ["O", "4e", 0.4259, 0.644, 0.8916]], "relaxed_in": "r²SCAN", "starting_structure": "a measured one from the Crystallography Open Database"}, "values": {"electron_mass_mₑ": 26, "electron_masses_by_direction_mₑ": {"at 15° from [10−1]": 14, "along b": 26, "along [101]": "over 50"}, "electron_density_of_states_mass_mₑ": 20, "effective_density_of_conduction_states_at_300_K_per_cm3": 2.3e+21, "conduction_bottom_at": "zone-boundary point k = (0.5, 0.5, 0)", "distance_to_the_next_conduction_band_of_its_spin_eV": 0.0, "hole_mass_mₑ": 21, "hole_masses_by_direction_mₑ": {"along b": 14, "at 2° from c": 15, "at 2° from the normal to the bc plane": "over 50"}, "hole_density_of_states_mass_mₑ": 13, "effective_density_of_valence_states_at_300_K_per_cm3": 1.2e+21, "valence_top_at": "zone-boundary point k = (0.5, 0.5, 0)", "distance_to_the_next_valence_band_of_its_spin_eV": 0.0}, "ground_state": {"method": "r²SCAN", "program": "dft", "energy_above_hull_meV_per_atom": 18, "magnetic_order": "antiferromagnetic"}, "notes_on_the_results": {"notes": ["Electrons, whose edge lies at the zone-boundary point k = (0.5, 0.5, 0): 14.2 mₑ at 15° from [10−1], 25.7 along b and 210 along [101], with a harmonic mean of 26.3. Their density-of-states mass, with all bands and valleys, is 20.1 mₑ. At the edge's own wavevector, the next band of its spin lies 0.05 eV higher. Among the states within 0.1 eV of the edge, that vertical distance falls to zero.", "Holes, whose edge lies at the zone-boundary point k = (0.5, 0.5, 0): 13.7 mₑ along b, 15.3 at 2° from c and 170 at 2° from the normal to the bc plane, with a harmonic mean of 20.8. Their density-of-states mass, with all bands and valleys, is 13.0 mₑ. At the edge's own wavevector, the next band of its spin lies 0.05 eV lower. Among the states within 0.1 eV of the edge, that vertical distance falls to zero.", "The gap of these bands, 1.78 eV, is well under HSE06's, 4.43, but HSE06 can overstate the gaps of such compounds, so either may be the nearer.", "The remaining notes are on the crystal's structure and ground state.", "Without a U, the gap in r²SCAN of a compound with moments on an open d shell can be several times too narrow."]}, "run_times": {"this_property": ["r²SCAN single point with band energies, 8 runs (44 atoms, 72 k-points, spin-polarised): from 66 s (bands at 1 k-point) to 5.8 min (bands at 167 k-points) on 16 vCPUs (AMD EPYC), summing to 29 min.", "BoltzTraP2, band interpolation and Boltzmann transport (44 atoms, 16 bands, 180 irreducible k-points): 10 s on 4 vCPUs (AMD EPYC).", "Together these used 7.7 vCPU-hours."]}}